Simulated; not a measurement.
{"formula": "MnAuSn2", "space_group": "P-3m1", "property": "electric field gradients and quadrupole couplings", "method": {"name": "r²SCAN", "program": "dft", "known_error": "These runs use the DFT code's usual PAW data, as the ground state did."}, "notes": ["The gradients are for atoms at rest. Vzz is the tensor's principal value of largest size. A coupling is the size of eQVzz/h, for the isotope's tabulated quadrupole moment Q (Stone, IAEA, INDC(NDS)-0833, 2021).", "Spin–orbit coupling is left out, which can move the gradients at and beside Au and Sn. In our tests it moved some heavy elements' by next to nothing, and Bi's in Bi₂Se₃ by over half.", "The gradients are those of the magnetic state, whose order, uneven filling of the orbitals or slight distortion can give a site a gradient or an asymmetry that the structure's symmetry forbids. Where it makes a site's atoms differ, the largest is given. An NQR line leaves out the hyperfine field of that order, which would split it.", "The remaining notes are on the crystal's structure and ground state.", "r²SCAN puts grey tin, the reference for Sn, about 0.1 eV per atom too far below white tin, the metal (against the real difference in Mehl et al., arXiv:2010.07168). So a metal's formation energy can be about 0.1 eV too high for each Sn atom, as our fit to measured intermetallics also finds, with a wide scatter. That changes its energy above the hull only where elemental Sn is a competing phase.", "r²SCAN can give a metal moments that are too large, or that the real one lacks, and can choose the wrong order."], "caution": "Some of these results are doubtful; see the notes after them.", "values": {"sites": {"Mn": {"Vzz_1e21_V_per_m2": -3.97, "asymmetry": 0.0, "isotope": "55Mn", "quadrupole_coupling_size_MHz": 31.7, "highest_NQR_line_MHz": 9.51}, "Au": {"Vzz_1e21_V_per_m2": -9.81, "asymmetry": 0.0, "Vzz_axis": "along c (towards a neighbouring Mn)", "isotope": "197Au", "quadrupole_coupling_size_MHz": 130, "highest_NQR_line_MHz": 64.9}, "Sn": {"Vzz_1e21_V_per_m2": 8.81, "asymmetry": 0.0}}}, "structure": {"cell": {"a": 4.327, "c": 5.414}, "sites": [["Mn", "1a", 0, 0, 0], ["Au", "1b", 0, 0, 0.5], ["Sn", "2d", "1/3", "2/3", 0.2522]], "relaxed_in": "r²SCAN", "starting_structure": "a guess, made by putting other elements into another crystal's structure, and relaxing or resizing it with learned potentials"}, "ground_state": {"method": "r²SCAN", "program": "dft", "energy_above_hull_meV_per_atom": 84, "magnetic_order": "antiferromagnetic"}, "notes_on_the_results": {"notes": ["By Löwdin's projections in the DFT code, Au's d orbitals hold 9.56 electrons, and dxy + dx²−y² − (dxz + dyz)/2 − dz² is +0.02, with z along the axis of Vzz. These counts move charge from anions to cations, so they compare only between sites with like neighbours, and to about 0.03 electron. A positive imbalance makes Vzz more positive, but uneven p orbitals, which aren't counted, often outweigh it.", "The gradient at Au is less sure than the known error says. Those of linear gold(I) were 11 to 38% too small, and those of square-planar gold(III) up to 1.9 mm/s off, most of all where the measured one is near zero.", "At Mn and Sn, a coarser mesh of k-points may change the gradient by up to a quarter, or by 0.04 × 10²¹ V/m² where it is small."]}, "run_times": {"this_property": ["r²SCAN single point with electric field gradients (8 atoms, 2,888 k-points, spin-polarised): 54 s on 16 vCPUs (Intel Xeon).", "r²SCAN single point with electric field gradients on a coarser k-mesh as a check (8 atoms, 1,125 k-points, spin-polarised): 2.0 min on 4 vCPUs (Intel Xeon).", "r²SCAN single point (8 atoms, 1,458 k-points, spin-polarised): 23 s on 16 vCPUs (AMD EPYC).", "Together these used 28 vCPU-minutes."]}}